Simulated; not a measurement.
{"formula": "AgCo3(HPO4)2(PO4)", "space_group": "C2/c", "property": "a calculation that gave no result", "of": {"calculation": "magnetocrystalline anisotropy", "settings": {"functional": "r2SCAN", "self-consistent": false}}, "method": {"name": "magnetocrystalline anisotropy, for the crystal as relaxed in r²SCAN+U (U = 2.3 eV on Co)", "program": "dft"}, "notes": ["The remaining notes are on the crystal's structure and ground state.", "In our tests on oxides, the gap in r²SCAN with a U missed measured ones by 0.5 eV on average, and was about as often too wide as too narrow.", "r²SCAN+U can choose the wrong magnetic order, or give one to a crystal that really has none."], "caution": "The crystal's structure or ground state is in some doubt; see the notes after the results.", "structure": {"cell": {"a": 11.969, "b": 12.201, "c": 6.513, "beta": 114.28}, "sites": [["Ag", "4e", 0, 0.0415, 0.25], ["Co", "4e", 0, 0.7221, 0.25], ["Co", "8f", 0.2118, 0.1634, 0.6217], ["H", "8f", 0.1171, 0.4905, 0.8107], ["P", "4e", 0, 0.3191, 0.25], ["P", "8f", 0.2195, 0.1122, 0.1107], ["O", "8f", 0.0354, 0.2451, 0.4625], ["O", "8f", 0.1076, 0.3934, 0.2678], ["O", "8f", 0.1405, 0.4072, 0.8438], ["O", "8f", 0.1564, 0.1727, 0.8867], ["O", "8f", 0.161, 0, 0.1028], ["O", "8f", 0.2162, 0.1802, 0.3046]], "relaxed_in": "r²SCAN+U (U = 2.3 eV on Co)", "starting_structure": "a measured one from the Crystallography Open Database"}, "ground_state": {"method": "r²SCAN+U", "program": "dft", "energy_above_hull_meV_per_atom": 0, "magnetic_order": "ferrimagnetic", "kind_of_order_is_decided_in_this_method": false}, "notes_on_the_results": {"notes": ["The anisotropy is not settled, since the spins' response to spin–orbit coupling comes out unstable. An unstable response may be the method's fault, or the calculated collinear order may be no minimum.", "The remaining notes are on the crystal's structure and ground state.", "The magnetic order is undecided, since the lowest states are too close to rank with confidence."]}, "run_times": {"this_calculation": ["r²SCAN single point with force-theorem magnetic anisotropy, stopped by an error, 3 runs (42 atoms, 24 k-points, spin-polarised): 6.4 to 7.4 min each on 16 vCPUs (AMD EPYC), summing to 21 min."]}}